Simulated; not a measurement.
{"formula": "Hf4Bi2SbP", "space_group": "P-3m1", "property": "Mössbauer parameters", "of": {"nucleus": "121Sb"}, "method": {"name": "r²SCAN", "program": "dft", "known_error": "In our tests its isomer shifts missed 16 measured ones by 0.5 mm/s on average, and its quadrupole couplings missed 83 measured ones of various elements, three of them Sb's, by 10% in the median."}, "notes": ["The parameters are for atoms at rest. Velocities are for the γ ray of 37.13 keV. The coupling is eQVzz, for the ground level's tabulated quadrupole moment Q of −543 mb (Stone, IAEA, INDC(NDS)-0833, 2021).", "The isomer shift is against InSb, from the density at the nucleus by a straight line that is fitted to the measured shifts of 16 sites. In our tests that line put InSb itself at +0.47 mm/s, and not at zero. How well it ranks similar crystals hasn't been tested.", "Spin–orbit coupling is left out, which can move the gradients at and beside Hf, Bi and Sb. In our tests it moved some heavy elements' by next to nothing, and Bi's in Bi₂Se₃ by over half."], "structure": {"cell": {"a": 3.966, "c": 13.585}, "sites": [["Hf", "2d", "1/3", "2/3", 0.1225], ["Hf", "2d", "1/3", "2/3", 0.4093], ["Bi", "2d", "1/3", "2/3", 0.7378], ["Sb", "1a", 0, 0, 0], ["P", "1b", 0, 0, 0.5]], "relaxed_in": "r²SCAN", "starting_structure": "a calculated one from the Open Quantum Materials Database"}, "values": {"sites": {"Sb": {"isomer_shift_mm_per_s": 2.03, "quadrupole_coupling_mm_per_s": -1.14, "Vzz_1e21_V_per_m2": 2.6, "asymmetry": 0, "Vzz_axis": "along c"}}}, "ground_state": {"method": "r²SCAN", "program": "dft", "energy_above_hull_meV_per_atom": 66, "magnetic_order": "none"}, "notes_on_the_results": {"notes": ["By Löwdin's projections, Sb's valence shell holds 1.46 s and 3.76 p electrons, of which the p orbital along the axis of Vzz holds 1.25 electrons, and the two across it 1.26 each on average. These counts move charge from anions to cations, so they compare only between sites with like neighbours, and to about 0.03 electron. In our tests an imbalance of under 0.2 electron followed the gradient poorly. In a few test crystals an s electron was worth about −19 mm/s of shift, and a p electron +1."]}, "run_times": {"this_property": ["r²SCAN single point with electric field gradients, 2 runs (8 atoms): 26 s (1,280 k-points) and 28 s (2,178 k-points) on 16 vCPUs (Intel Xeon).", "r²SCAN single point (8 atoms, 588 k-points): 57 s on 4 vCPUs (Intel Xeon).", "Together these used 18 vCPU-minutes."]}}